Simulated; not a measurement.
{"formula": "Ba2CaPd4Bi3", "space_group": "P-4m2", "property": "optical response and colour of a metal", "method": {"name": "r²SCAN+rVV10", "program": "dft", "known_error": "In our tests on 21 metals, its reflectance near 633 nm missed the measured one by 4 percentage points in the median, but by 19 to 28 in copper, TiN and AuAl₂, and in an earlier test by 38 in VN."}, "notes": ["The spectrum is that of independent particles, without local fields or spin–orbit coupling. The free electrons' damping isn't calculated, but taken as 0.1 eV. The transitions between bands are smeared by 0.1 eV, and their lifetimes, which would smooth peaks and dips, are left out.", "A reflectance is a flat surface's at normal incidence, and the colour is that of its mirror reflection in daylight. They and ε are means over polarisations. The film is free-standing and has that mean ε, and the sunlight is AM1.5G. The sphere is far smaller than the wavelength, and a value for a range is a mean over photon energy. The dip is the lowest clear local minimum from 390 to 750 nm, and its place is only rough.", "The lowest plasmon is taken as the first energy at which ε₁ rises through zero with an ε₂ under 2, or under 5 if that zero is sharp. The strongest peak of energy loss can lie far higher. Over 8 eV ε₁ often grazes zero, so the plasmon can be many eV wide, and another zero could have counted. Its energy hasn't been tested against measurement."], "structure": {"cell": {"a": 4.81, "c": 11.302}, "sites": [["Ba", "2g", 0, 0.5, 0.2695], ["Ca", "1a", 0, 0, 0], ["Pd", "1c", 0.5, 0.5, 0.5], ["Pd", "1d", 0, 0, 0.5], ["Pd", "2g", 0, 0.5, 0.8639], ["Bi", "1b", 0.5, 0.5, 0], ["Bi", "2g", 0, 0.5, 0.6221]], "relaxed_in": "r²SCAN+rVV10", "starting_structure": "a calculated one from the Alexandria database"}, "values": {"unscreened_plasma_energy_of_free_electrons_eV": 3.05, "least_unscreened_plasma_energy_over_polarisations_eV": 2.17, "polarisation_of_plasmon_and_onset": "across c", "lowest_plasmon_eV": 11.02, "interband_onset_eV": null, "reflectance_percent": {"450 nm": 40, "550 nm": 37, "633 nm": 49, "650 nm": 49}, "permittivity_at_633_nm": {"ε1": 0.04, "ε2": 12}, "dip_in_reflectance": {"wavelength_nm": 530, "reflectance_percent": 36}, "interband_ε2": {"0.5 eV": 41, "0.75 eV": 34, "1 eV": 16, "1.25 eV": 15, "1.5 eV": 18, "2 eV": 11, "3 eV": 10, "5 eV": 6.8}, "colour_CIELAB": {"L*": 69, "a*": 9, "b*": -1, "C*": 9}, "sunlight_absorbed_by_an_opaque_piece_percent": 52, "daylight_through_a_10_nm_film_percent": 42, "width_of_hyperbolic_range_eV": 0.0, "absorption_of_a_small_sphere_in_water_um2_per_um3": {"400 to 700 nm": 20, "700 to 1350 nm": 7.6}, "mean_interband_ε2_from_800_to_2500_nm": 24}, "ground_state": {"method": "r²SCAN+rVV10", "program": "dft", "energy_above_hull_meV_per_atom": 31, "magnetic_order": "none"}, "notes_on_the_results": {"notes": ["The free electrons' plasma energy is 3.05 eV (3.4 across c and 2.2 along c). The plasmon is given for light polarised across c, where the crystal conducts best. That polarisation's ε₁ first rises through zero at 1.15 eV, but with an ε₂ of 9.5 that is too damped to count as a plasmon. The lowest zero that is sharp, or has little loss, is the plasmon at 11.02 eV.", "Up to 8 eV, the mean ε₂ of the transitions between bands has local peaks of 44 at 0.6 eV and 11 at 2.8 eV. For light polarised across c, the ε₂ of the transitions between bands is already over 1 at 0.3 eV, the lowest energy that is looked at, so no onset is given. A clear window, in which it stays under 1 just above the plasmon, is looked for only where the plasmon lies under 5 eV.", "At 633 nm, by axis, ε is 3.3 + 13i across c and −6.4 + 8.7i along c. Depending on the polarisation, it reflects 43% across c and 60% along c, a contrast of 17 points.", "Between 0.5 and 5 eV, a small sphere of it in water absorbs with its most prominent peak at 2.12 eV, where its cross-section for each volume is 21 μm² per μm³ and ε is −2.5 + 6.8i for the polarisation that absorbs most. By 5 eV that cross-section has risen further, to 59. The sphere's plasmon needs ε₁ near −3.5 and a small ε₂.", "From 1.37 eV to 2.30 eV, ε₁ is negative for one polarisation and positive for another, and that is the widest of several such stretches. But to count as hyperbolic it has to be larger in size than ε₂ in both, and no such range is 0.05 eV wide. Within that stretch it comes nearest at 1.59 eV, where ε is 7.9 + 13i across c and −14 + 24i along c."]}, "run_times": {"this_property": ["r²SCAN+rVV10 single point with independent-particle optics (10 atoms, 256 k-points, 128-point k-mesh for the optics, 183 bands, k·p interpolation between the k-points): 3.1 min on 4 vCPUs (AMD EPYC)."]}}